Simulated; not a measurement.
{"formula": "Cs2Ag2PbBr6", "space_group": "C2/m", "property": "relaxed structure and formation energy", "method": {"name": "r²SCAN+rVV10", "program": "dft"}, "notes": ["A learned potential took the relaxation's first steps, and DFT finished it. No distortion of lower symmetry was looked for, except any that an order of spins or orbitals brings, so the crystal may be unstable against one.", "The values with spin–orbit coupling rest on a further run, with no atom moved. All the others leave it out. In our tests on four compounds of Pb, formation energies lay 0.12 eV per atom below measured enthalpies on average without the coupling, and 0.03 below with it.", "The hull is built from a list of measured and predicted phases of these elements, in the same method. Most of those were relaxed by a learned potential and then loosely by DFT, which in a few left the potential's cell as it was.", "In our tests the cohesive energies of 22 transition metals missed by 0.4 eV per atom on average, and a compound carries its elements' errors in proportion.", "Without spin–orbit coupling, which lowers free atoms of Tl, Pb, Bi and Po, the cohesive energy is too high.", "A label such as Br1 counts that element's sites, in the structure's order.", "The formation energy is relative to bcc Cs, fcc Ag, fcc Pb and solid Br₂.", "Our list of phases has no other structure of this formula, so none was compared.", "r²SCAN+rVV10 puts Cu's and Ag's filled d levels too high, so such a compound's gap is typically 1 to 2 eV too narrow, and can close.", "With spin–orbit coupling a gap in r²SCAN+rVV10 is usually too narrow, so it needn't be nearer the real one than the gap without."], "values": {"formation_energy_eV_per_atom": -1.157, "energy_above_hull_meV_per_atom": 56, "cohesive_energy_eV_per_atom": 2.96, "band_gap_eV": 2.4, "gap_is_direct": false, "least_direct_gap_eV": 2.53, "density_g_per_cm3": 4.83, "volume_Å3_per_atom": 36.49, "magnetic_order": "none", "formation_energy_with_spin_orbit_eV_per_atom": -1.129, "band_gap_with_spin_orbit_eV": 2.17, "least_direct_gap_with_spin_orbit_eV": 2.29, "dimensions_of_bonding": 3, "is_polar": false, "nearest_neighbours_Å": {"Ag–Br": 2.56, "Pb–Br": 2.98, "Cs–Br": 3.63}, "neighbours": {"Cs": "8 Br at 3.63 to 4.20 Å and 1 Ag at 4.10 Å [2 more Br at 4.76 Å]", "Ag": "5 Br (1 at 2.56, 2 at 2.66 and 2 at 3.41 Å) and 1 Ag at 2.79 Å", "Pb": "6 Br (4 at 2.98 and 2 at 3.00 Å) [PbBr₆ octahedron, angles 84 to 96°]", "Br1": "1 Ag at 2.56 Å, 1 Pb at 3.00 Å (Ag–Br–Pb 177°) and 4 Cs (1 at 3.64, 2 at 4.05 and 1 at 4.20 Å)", "Br2": "2 Ag at 2.66 and 3.41 Å, 1 Pb at 2.98 Å and 2 Cs at 3.63 and 3.70 Å"}, "lowest_mixture_of_other_formulas": [{"formula": "CsPbBr3", "space_group": "Pnma", "share_of_atoms": 0.455, "formation_energy_eV_per_atom": -1.491, "structure_is_from": "the Materials Project"}, {"formula": "CsAgBr2", "space_group": "Cmcm", "share_of_atoms": 0.364, "formation_energy_eV_per_atom": -1.254, "structure_is_from": "the Materials Project"}, {"formula": "AgBr", "space_group": "Fm-3m", "share_of_atoms": 0.182, "formation_energy_eV_per_atom": -0.436, "structure_is_from": "the Materials Project"}], "energy_above_that_mixture_meV_per_atom": 56}, "structure": {"cell": {"a": 14.939, "b": 7.874, "c": 7.833, "beta": 119.41}, "sites": [["Cs", "4i", 0.2438, 0, 0.7058], ["Ag", "4i", 0.4239, 0, 0.3032], ["Pb", "2a", 0, 0, 0], ["Br", "4i", 0.2282, 0, 0.1553], ["Br", "8j", 0.0499, 0.2567, 0.3145]], "relaxed_in": "r²SCAN+rVV10", "before_relaxation": {"source": "a calculated one from the Alexandria database", "space_group": "C2/m", "cell": {"a": 14.604, "b": 8.299, "c": 8.333, "beta": 119.22}, "sites": [["Cs", "4i", 0.2342, 0, 0.7013], ["Ag", "4i", 0.4399, 0, 0.295], ["Pb", "2a", 0, 0, 0], ["Br", "4i", 0.2352, 0, 0.1433], ["Br", "8j", 0.0509, 0.2452, 0.3043]]}}, "notes_on_the_results": {"notes": ["Through its 5 Br, Ag shares a face with 1 Ag, and corners with 5 Pb. Through its 6 Br, Pb shares corners with 10 Ag. That count leaves out Cs.", "No moments survive from a start with parallel spins.", "The band gap is indirect, from a point near k = (0.08, 0.34, −0.5) to the zone-boundary point k = (0, 0, 0.5). At their nearest, the two edges' k-points lie 0.27 Å⁻¹ apart. The least direct gap lies at the zone-boundary point k = (0, 0, 0.5). Here k is in the reciprocal axes of the conventional cell."], "on_the_method": {"known_error": "On compounds with a large volume per atom in our tests, it missed measured formation enthalpies by 0.06 eV per atom and volumes by 1.7% on average. Its competing phases and elements may have used any of our builds. Put on one zero, their energies agreed within 0.13 meV per atom in nine of ten, but about one magnetic run in fifty ended in another state."}}, "run_times": {"relaxation_and_ground_state": ["The learned potential PET-MAD, first guess at the structure, which DFT may not use (11 atoms): 15 s on 4 vCPUs (AMD EPYC).", "r²SCAN+rVV10 single point, 2 runs (11 atoms): 11 s (16 k-points) and 22 s (24 k-points, spin-polarised) on 4 vCPUs (Intel Xeon).", "r²SCAN+rVV10 relaxation, 2 runs (11 atoms): 8 s (120 k-points, 2 steps) and 11 s (24 k-points, 7 steps) on 16 vCPUs (Intel Xeon).", "r²SCAN+rVV10 single point with band energies, 2 runs (11 atoms, 24 k-points): 8 s (bands at 54 k-points) and 10 s (bands at 67 k-points) on 16 vCPUs (Intel Xeon).", "r²SCAN+rVV10 single point with band energies (11 atoms, 24 k-points, bands at 15 k-points): 22 s on 4 vCPUs (Intel Xeon).", "r²SCAN+rVV10+SOC single point with band energies, 2 runs (11 atoms, 16 k-points): 10 s (bands at 10 k-points) and 18 s (with a search for the band edges over many further k-points) on 16 vCPUs (Intel Xeon).", "Together these used 22 vCPU-minutes."]}}